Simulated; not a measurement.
{"formula": "PbC12N4H10Br2", "space_group": "P-1", "property": "one free layer's structure and bands, and the energy to peel it off the crystal", "method": {"name": "r²SCAN+rVV10, with HSE06 for the gap that is marked so", "program": "dft", "known_error": "In our tests its exfoliation energies lay within the wide scatter of measurements for three crystals and 35% under the one measurement for a fourth, the gaps of 11 monolayers were on average a fifth narrower than tunnelling spectra give on a substrate (which itself narrows them), and the ionisation energies of three dichalcogenides were within 0.15 eV of the usual values on a substrate, so that with the narrow gaps their affinities came out 0.4 to 0.6 eV too large, while wide-gap BN's ionisation energy was 1.5 eV too small. Those tests were all without HSE06."}, "notes": ["Here k is in the reciprocal vectors of the layer's cell.", "The layer's other figures leave out spin–orbit coupling.", "The shortest contact between the crystal's layers is H–H.", "The layer was relaxed with about 14 Å of vacuum between its images, keeping its symmetry, and wasn't tested for distortions or unstable vibrations. Its cell is converged to about 0.3% by its stress, with any steps made between relaxations in fixed cells.", "The space group and the ground state are the bulk crystal's, as are the sizes of the errors in the later notes, though their warnings about the method hold for the layer too."], "caution": "Some of these results are doubtful; see the notes after them.", "structure": {"free_layer": {"layer_group_in_its_standard_setting": "p-1", "cell": {"a": 4.11, "b": 15.954, "gamma": 88.35}, "columns": ["element", "x", "y", "height_Å"], "atoms": [["Pb", 0.0, 0.0, 0.0], ["C", 0.9749, 0.7081, -1.34], ["C", 0.0478, 0.7914, -1.13], ["C", 0.2019, 0.2083, -0.932], ["C", 0.2865, 0.2912, -0.804], ["C", 0.7162, 0.579, -0.597], ["C", 0.8022, 0.6655, -0.362], ["C", 0.1978, 0.3345, 0.362], ["C", 0.2838, 0.421, 0.597], ["C", 0.7135, 0.7088, 0.804], ["C", 0.7982, 0.7917, 0.932], ["C", 0.9523, 0.2086, 1.13], ["C", 0.0251, 0.2919, 1.34], ["N", 0.473, 0.4594, -0.206], ["N", 0.9617, 0.8323, -0.015], ["N", 0.0383, 0.1677, 0.015], ["N", 0.527, 0.5406, 0.206], ["H", 0.0491, 0.677, -2.259], ["H", 0.1786, 0.8272, -1.869], ["H", 0.2691, 0.1717, -1.81], ["H", 0.421, 0.3221, -1.583], ["H", 0.8131, 0.5473, -1.486], ["H", 0.1869, 0.4527, 1.486], ["H", 0.579, 0.6779, 1.583], ["H", 0.7309, 0.8283, 1.81], ["H", 0.8214, 0.1728, 1.869], ["H", 0.9509, 0.323, 2.259], ["Br", 0.4994, 0.9919, -2.176], ["Br", 0.5006, 0.0081, 2.176]], "relaxed_in": "r²SCAN+rVV10"}, "bulk_crystal": {"cell": {"a": 4.106, "b": 9.303, "c": 10.614, "alpha": 108.6, "beta": 94.8, "gamma": 91.84}, "sites": [["Pb", "1a", 0, 0, 0], ["C", "2i", 0.0389, 0.4074, 0.8062], ["C", "2i", 0.0929, 0.3061, 0.876], ["C", "2i", 0.1729, 0.6383, 0.3114], ["C", "2i", 0.2418, 0.5304, 0.3823], ["C", "2i", 0.2452, 0.8805, 0.2795], ["C", "2i", 0.3155, 0.7867, 0.3551], ["N", "2i", 0.0463, 0.8351, 0.1653], ["N", "2i", 0.4851, 0.5581, 0.4728], ["H", "2i", 0.088, 0.425, 0.3542], ["H", "2i", 0.1579, 0.5209, 0.8421], ["H", "2i", 0.2541, 0.3376, 0.9684], ["H", "2i", 0.3534, 0.9959, 0.3086], ["H", "2i", 0.4804, 0.8258, 0.446], ["Br", "2i", 0.4489, 0.7902, 0.8299]], "relaxed_in": "r²SCAN+rVV10", "starting_structure": "a measured one from the Crystallography Open Database"}}, "values": {"exfoliation_energy_meV_per_Å2": 12.8, "exfoliation_energy_meV_per_atom": 29, "layer_band_gap_eV": 0.88, "layer_gap_is_direct": null, "layer_least_direct_gap_eV": 0.97, "layer_least_direct_gap_at": "a point near k = (0.15, −0.17)", "layer_band_gap_hse06_eV": 1.56, "layer_band_gap_with_spin_orbit_eV": 0.85, "layer_ionisation_energy_eV": 5.2, "layer_electron_affinity_eV": 4.32, "layer_magnetic_order": "none", "layer_thickness_between_outermost_nuclei_Å": 4.52, "layer_strain_when_freed_percent": {"least": -4.0, "greatest": 2.7}, "layer_spacing_in_the_crystal_Å": 5.75, "shortest_contact_between_layers_Å": 2.62}, "ground_state": {"method": "r²SCAN+rVV10", "program": "dft", "energy_above_hull_meV_per_atom": 253, "magnetic_order": "none"}, "notes_on_the_results": {"notes": ["The layer's gap comes out indirect, with its valence top at a point near k = (0.19, −0.19) and its conduction bottom at Γ, but by under 0.1 eV, too little for the method to settle.", "In HSE06, by the DFT code, at the same positions and without spin–orbit coupling, the layer's gap is 1.56 eV, indirect by 0.10 eV. The crystal's gap in HSE06 is 2.49 eV.", "In the DFT code's r²SCAN+rVV10, the layer's gap is 0.85 eV with spin–orbit coupling and 0.87 eV without.", "The remaining notes are on the crystal's structure and ground state.", "Spin–orbit coupling narrows the gap in r²SCAN+rVV10 little, if at all. In our tests on such compounds of Pb, Bi or Po, that gap was typically 20 to 30% narrower than HSE06's, which may itself be too wide."]}, "run_times": {"this_property": ["r²SCAN+rVV10 single point, 15 runs (29 atoms): from 7 s to 12 s (both of those: 60 k-points) on 16 vCPUs (AMD EPYC), summing to 2.4 min.", "r²SCAN+rVV10 relaxation in a fixed cell, 11 runs (29 atoms): from 17 s (60 k-points, 8 steps) to 31 s (12 k-points, cell with vacuum, 9 steps) on 16 vCPUs (AMD EPYC), summing to 4.4 min.", "r²SCAN+rVV10 single point with band energies, 4 runs (29 atoms, 16 k-points, cell with vacuum): from 19 s (bands at 39 k-points) to 39 s (bands at 86 k-points) on 16 vCPUs (AMD EPYC), summing to 1.8 min.", "HSE06 single point with band energies (29 atoms, 4 k-points, bands at 5 k-points, cell with vacuum): 35 s on 32 vCPUs (AMD EPYC).", "HSE06 single point with band energies (29 atoms, 30 k-points, bands at 3 k-points): 24 s on 16 vCPUs (AMD EPYC).", "r²SCAN+rVV10+SOC single point with band energies (29 atoms, 10 k-points, bands at 16 k-points, cell with vacuum): 39 s on 16 vCPUs (AMD EPYC).", "Together these used 2.9 vCPU-hours."]}}